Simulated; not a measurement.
{"formula": "FeIr5Al6", "space_group": "Cmmm", "property": "plasma frequency and Fermi velocity", "method": {"name": "r²SCAN", "program": "The DFT code and BoltzTraP2 26.3.1", "known_error": "In our tests on 28 metals, its plasma frequencies missed the measured ones by 13% in the median and were mostly too high, most of all in the magnets Fe and FeSn, at 1.7 and 2.6 times the measured."}, "notes": ["BoltzTraP2 interpolated the bands from 605 irreducible k-points. The sums over the Fermi surface are at 300 K, without spin–orbit coupling. The plasma frequency is Drude's, unscreened. All electrons are taken to have one mean free path λ, which isn't calculated. Correlations that make electrons heavier are left out."], "structure": {"cell": {"a": 4.198, "b": 12.598, "c": 5.936}, "sites": [["Fe", "2a", 0, 0, 0], ["Ir", "2d", 0, 0, 0.5], ["Ir", "4i", 0, 0.3335, 0], ["Ir", "4j", 0, 0.3322, 0.5], ["Al", "4l", 0, 0.5, 0.2411], ["Al", "8n", 0, 0.1626, 0.2447]], "relaxed_in": "r²SCAN", "starting_structure": "a calculated one from the Alexandria database"}, "values": {"plasma_frequency_eV": 5.01, "rms_fermi_velocity_1e5_m_per_s": 10.6, "resistivity_times_mean_free_path_1e-16_ohm_m2": 21.2, "lowest_plasma_frequency_eV": 4.94, "highest_plasma_frequency_eV": 5.06, "resistivity_times_mean_free_path_along_best_axis_1e-16_ohm_m2": 20.5, "resistivity_times_mean_free_path_along_worst_axis_1e-16_ohm_m2": 22.3}, "ground_state": {"method": "r²SCAN", "program": "dft", "energy_above_hull_meV_per_atom": 0, "magnetic_order": "none"}, "notes_on_the_results": {"notes": ["The plasma frequency is 5.06 eV along a, 5.03 along b and 4.94 along c, with a root mean square of 5.01. On their own k-mesh, these sums have 0.11 states per eV and atom at the Fermi level.", "The resistivity times λ is 20.5 × 10⁻¹⁶ Ω m² along a, 21.0 along b and 22.3 along c, with a harmonic mean of 21.2."]}, "run_times": {"this_property": ["r²SCAN single point with band energies, 5 runs (12 atoms, 320 k-points): from 9 s (bands at 99 k-points) to 18 s (bands at 605 k-points) on 16 vCPUs (AMD EPYC), summing to 64 s.", "BoltzTraP2, band interpolation and Boltzmann transport, 3 runs (12 atoms, 5 bands): from 12 s (228 irreducible k-points) to 13 s (605 irreducible k-points) on 4 vCPUs (AMD EPYC), summing to 38 s.", "Together these used 20 vCPU-minutes."]}}